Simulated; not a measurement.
{"formula": "Ba2InAlO5", "space_group": "P6_3/mmc", "property": "quasiparticle band gap", "method": {"name": "G₀W₀ from r²SCAN, without phonons or spin–orbit coupling, but for the values that name the coupling", "program": "dft", "known_error": "In our tests on 25 oxides such as SnO₂, CaO and LaAlO₃, G₀W₀ from r²SCAN missed 12 measured band gaps by 0.4 eV on average, either way, and lay 0.3 above 13 edges of absorption."}, "notes": ["For the gap with spin–orbit coupling, each band edge is moved as the coupling moves it in r²SCAN.", "Excitons absorb light below this gap: by some tens of meV in a covalent semiconductor, by up to several tenths of an eV in an oxide, and by 1 to 4 eV where molecular ions or separate groups, such as NO₂⁻ or VO₄³⁻, hold them.", "The DFT code gives the quasiparticle levels, and our own scripts extrapolate them in plane waves and k-points and interpolate them onto a denser mesh of k-points.", "The remaining notes are on the crystal's structure and ground state.", "A real form can lie above another if it is made at high pressure or temperature. DFT can also misrank two forms, as r²SCAN puts rutile above anatase, and hcp Co above bcc."], "structure": {"cell": {"a": 5.86, "c": 19.765}, "sites": [["Ba", "2a", 0, 0, 0], ["Ba", "2c", "1/3", "2/3", 0.25], ["Ba", "4f", "1/3", "2/3", 0.6057], ["In", "4f", "1/3", "2/3", 0.0667], ["Al", "4e", 0, 0, 0.1631], ["O", "2b", 0, 0, 0.25], ["O", "6g", 0.5, 0, 0], ["O", "12k", 0.1633, 0.3266, 0.1338]], "relaxed_in": "r²SCAN", "starting_structure": "a measured one from the Crystallography Open Database"}, "values": {"band_gap_eV": 3.94, "gap_type": "direct", "valence_top_at": "Γ", "conduction_bottom_at": "Γ", "least_direct_gap_eV": 3.94, "numerical_error_eV": 0.13, "quasiparticle_weight_at_valence_top": 0.77, "quasiparticle_weight_at_conduction_bottom": 0.86, "gap_between_the_same_states_in_r²SCAN_eV": 2.48, "gap_between_the_same_states_with_bare_exchange_eV": 10.7, "band_gap_with_spin_orbit_eV": 3.92, "least_direct_gap_with_spin_orbit_eV": 3.92}, "ground_state": {"method": "r²SCAN", "program": "dft", "energy_above_hull_meV_per_atom": 18, "band_gap_eV": 2.48, "magnetic_order": "none"}, "notes_on_the_results": {"notes": ["On 9 k-points, with the screening and the empty bands cut off at 100 eV, G₀W₀'s gap is an unconverged 3.16 eV. Extrapolating the mesh, from 4 and 9 points, changes that by +0.05 eV. Extrapolating the basis, by runs with harder PAW files and cutoffs of up to 260 eV on a coarser mesh, and by a remainder that is fitted to higher cutoffs in small cells, changes it by +0.73 eV. The numerical error is about ±0.13 eV, mostly from the basis.", "The remaining notes are on the crystal's structure and ground state.", "The crystal lies 18 meV per atom above another structure of this formula, one built by analogy with a form of Ba₂InGaO₅, in space group Imma."]}, "run_times": {"this_property": ["G₀W₀@r²SCAN quasiparticle energies with their ground state, 3 runs (36 atoms): from 39 s (1 k-point, 1,467 bands, 100 eV screening cutoff) to 1.7 min (4 k-points, 1,467 bands, 100 eV screening cutoff) on 4 vCPUs (Intel Xeon), summing to 4.0 min.", "G₀W₀@r²SCAN quasiparticle energies with their ground state, 2 runs (36 atoms): 99 s (9 k-points, 1,467 bands, 100 eV screening cutoff) and 2.7 min (1 k-point, 2,993 bands, 165 eV screening cutoff) on 16 vCPUs (Intel Xeon).", "G₀W₀@r²SCAN quasiparticle energies with their ground state (36 atoms, 1 k-point, 5,759 bands, 260 eV screening cutoff): 2.4 min on 60 vCPUs (Intel Xeon).", "r²SCAN single point with band energies (36 atoms, 32 k-points, bands at 2 k-points): 21 s on 4 vCPUs (Intel Xeon).", "r²SCAN+SOC single point with band energies (36 atoms, 32 k-points, with a search for the band edges over many further k-points): 69 s on 16 vCPUs (Intel Xeon).", "Together these used 4.1 vCPU-hours."]}}